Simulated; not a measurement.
{"formula": "KAlH4", "space_group": "Pnma", "property": "elastic stiffness", "method": {"name": "r²SCAN, from the stresses under strains of about 1% with the atoms relaxed, at 0 K", "program": "dft", "known_error": "In our tests of r²SCAN on semiconductors and insulators without moments, the bulk modulus was typically 6% from the measured one (167 crystals), and the shear modulus 4%, mostly too high (57)."}, "notes": ["The constants are the independent ones, in Voigt's notation, with x along a and y in the plane of a and b.", "The first three moduli are a polycrystal's, as Hill's means of Reuss's and Voigt's bounds, and they give the sound speeds and the Debye temperature. The hydrostatic bulk modulus is a single crystal's, in the limit of zero pressure. The minimum conductivity is Cahill's estimate of what vibrations alone would carry in the same solid fully disordered, at high temperature, and isn't the crystal's.", "An elastically stable crystal can still have unstable vibrations.", "The remaining notes are on the crystal's structure and ground state.", "The gap in r²SCAN is typically 20 to 30% too narrow, by our tests."], "values": {"bulk_modulus_GPa": 12.6, "shear_modulus_GPa": 7.6, "young_modulus_GPa": 19.0, "poisson_ratio": 0.25, "elastically_stable": true, "elastic_constants_GPa": {"C11": 20.1, "C12": 12.5, "C13": 5.6, "C22": 21.3, "C23": 3.7, "C33": 28.6, "C44": 5.4, "C55": 9.2, "C66": 10.6}, "density_g_per_cm3": 1.28, "hydrostatic_bulk_modulus_GPa": 12.6, "bulk_modulus_bounds_GPa": [12.6, 12.6], "shear_modulus_bounds_GPa": [7.0, 8.3], "universal_anisotropy_index": 0.91, "bulk_over_shear_modulus": 1.66, "young_moduli_along_x_y_z_GPa": [12.3, 13.5, 27.0], "linear_compressibilities_along_x_y_z_per_TPa": [25.3, 27.5, 26.5], "longitudinal_sound_speed_km_per_s": 4.22, "transverse_sound_speed_km_per_s": 2.44, "mean_sound_speed_km_per_s": 2.71, "debye_temperature_K": 326, "minimum_lattice_thermal_conductivity_W_per_m_K": 0.83}, "measured": ["Measured: density 1.24 g/cm³."], "structure": {"cell": {"a": 8.788, "b": 5.701, "c": 7.268}, "sites": [["K", "4c", 0.1769, 0.25, 0.1636], ["Al", "4c", 0.0687, 0.25, 0.6811], ["H", "4c", 0.2129, 0.25, 0.5417], ["H", "4c", 0.4076, 0.25, 0.9272], ["H", "8d", 0.0802, 0.0198, 0.8127]], "relaxed_in": "r²SCAN", "starting_structure": "a calculated one from the Materials Project"}, "ground_state": {"method": "r²SCAN", "program": "dft", "energy_above_hull_meV_per_atom": 0, "magnetic_order": "none"}, "run_times": {"this_property": ["r²SCAN relaxation in a fixed cell for the elastic constants (24 atoms, 48 k-points, 4 steps): 11 s on 16 vCPUs (Intel Xeon).", "r²SCAN relaxation in a fixed cell for the elastic constants, 6 runs (24 atoms, 48 k-points): from 11 s (3 steps) to 31 s (5 steps) on 4 vCPUs (AMD EPYC), summing to 2.3 min.", "Together these used 12 vCPU-minutes."]}}